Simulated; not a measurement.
{"formula": "RbAg2OsBr8", "space_group": "P-1", "property": "magnetic ground state among collinear orders", "method": {"name": "r²SCAN+rVV10", "program": "dft", "known_error": "On oxides and halides that come out as metals without a U in our tests, it told rightly whether a magnet has a net moment or is an antiferromagnet in 25 of 44, and gave moments to 32 of 38 that have no magnetic order. Its competing phases and elements may have used any of our builds. Put on one zero, their energies agreed within 0.13 meV per atom in nine of ten, but about one magnetic run in fifty ended in another state."}, "notes": ["The moments are spins alone, and a site's is that within a sphere whose radius is about 0.4 of its atom's shortest bond. That holds only a third to three quarters of a 4d or 5d ion's spin.", "A label such as Br1 counts that element's sites, in the structure's order.", "The values with spin–orbit coupling rest on a further run, with no atom moved and the spins started along c. All the others leave it out.", "Without a U, r²SCAN+rVV10 can turn an insulating oxide or halide with moments into a metal.", "The magnetic orders were compared without spin–orbit coupling, which is strong on Os, and can change which is lowest.", "r²SCAN+rVV10 can give a metal moments that are too large, or that the real one lacks, and can choose the wrong order."], "caution": "Some of these results are doubtful; see the notes after them.", "structure": {"cell": {"a": 6.653, "b": 6.626, "c": 8.204, "alpha": 75.41, "beta": 85.27, "gamma": 86.97}, "sites": [["Rb", "1a", 0, 0, 0], ["Ag", "2i", 0.478, 0.4932, 0.7716], ["Os", "1g", 0, 0.5, 0.5], ["Br", "2i", 0.0221, 0.5452, 0.7901], ["Br", "2i", 0.1792, 0.826, 0.3877], ["Br", "2i", 0.3254, 0.295, 0.5285], ["Br", "2i", 0.4928, 0.211, 0.0649]], "relaxed_in": "r²SCAN+rVV10", "starting_structure": "a calculated one from the Alexandria database"}, "values": {"magnetic_order": "antiferromagnetic", "kind_of_order_is_decided_in_this_method": true, "net_moment_μB_per_formula_unit": 0.0, "site_moments_μB": {"Ag": [0.04, -0.04], "Os": [1.34, -1.34], "Br1": [0.03, -0.03], "Br2": [0.09, -0.09], "Br4": [0.06, -0.06]}, "with_spin_orbit": {"sizes_of_spin_moments_μB": {"Os": 1.23}}, "without_it_on_the_same_k_points": {"sizes_of_spin_moments_μB": {"Os": 1.34}}, "list_of_orders": [{"order": "the ground state's order (spins opposed in all of the Os–Os pairs at 6.63 Å, all at 6.65 Å and none at 8.20 Å)", "energy_meV_per_magnetic_atom": -21}, {"order": "spins opposed in all of the Os–Os pairs at 6.63 Å, none at 6.65 Å and none at 8.20 Å", "energy_meV_per_magnetic_atom": -14.6}, {"order": "spins opposed in all of the Os–Os pairs at 6.63 Å, none at 6.65 Å and all at 8.20 Å", "energy_meV_per_magnetic_atom": -13.7}, {"order": "spins opposed in all of the Os–Os pairs at 6.63 Å, all at 6.65 Å and all at 8.20 Å", "energy_meV_per_magnetic_atom": -9.7}, {"order": "parallel spins", "energy_meV_per_magnetic_atom": 0}]}, "ground_state": {"method": "r²SCAN+rVV10", "program": "dft", "energy_above_hull_meV_per_atom": 42}, "notes_on_the_results": {"notes": ["By their coarse meshes of k-points, the list's energies can be several meV off.", "The crystal's relaxation moved far from the starting structure.", "Spins are opposed in all of the Os–Os pairs at 6.63 Å and in all at 6.65 Å. The spins form alternating (110) layers, 4.7 Å apart. With its spins parallel, the net moment is 2.84 μB per formula unit, which counts the spin outside the spheres too.", "This is the lowest state found from 18 collinear starts. The list's distances and energies, per Os, are from rougher runs with fewer k-points, on the structure relaxed from parallel spins. With the full k-points, and relaxed only where that promised a gain, this state lies 20 meV per Os below parallel spins. Relaxing this order promised next to no gain, so its structure is the one to which the parallel start relaxed. The list leaves out further states, from −0.8 up.", "Spin–orbit coupling takes the ground state's density of states at the Fermi level from 0.33 to 0.40 per eV per atom."]}}